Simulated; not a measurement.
{"step": "AlCl2* → AlCl* + Cl*", "face": "RuAl(110)", "about": "Part of a network of reactions for the thermal atomic layer deposition of RuAl on itself. The slab was cut from the crystal at rev-vdW-DF2's lattice (a = 2.993 Å), and is 6.3 Å thick, with its lowest 50% of atoms held and Al and Ru outermost. In rev-vdW-DF2 its surface energy is 42% above that of the lowest face that was tried, (100), at chemical potentials midway between those of the film's equilibria with its two neighbouring solids. In rev-vdW-DF2's tests of this slab with Cl, CO and an adatom, a finer k-mesh than the energies' moved an energy of adsorption by up to 0.007 eV (0.4%), a wider cell (where the site was the same) by 0.01 eV (0.6%), and more held layers by 0.05 eV (2.7%), where the percentages are of those energies' mean size. The clean slab has no moment in rev-vdW-DF2, but r²SCAN+rVV10 has a magnetic state that is 1 meV an atom lower, which isn't used.", "method": "Plane-wave PAW DFT in our DFT code. rev-vdW-DF2 made the structures and vibrations, from starts that learned potentials proposed, and r²SCAN+rVV10, optB88-vdW and RPBE are single points on those structures. optB88-vdW is close kin to rev-vdW-DF2, so their agreement shows little, and RPBE has no dispersion, so it binds large fragments too weakly. A star marks what is adsorbed. Each fragment is alone in its cell on a clean face, where a film that grows is crowded and rough. Energies are electronic, with no zero-point energy unless they say so. The slab is Al32Ru32, with its lowest 32 atoms held, in a cell of 1.01 nm² by 22.5 Å, with a dipole correction. Its k-mesh is 2×2 shifted for structures and 3×3 for energies, which are extrapolated from a Gaussian smearing of 0.2 eV. Each energy had a search for lower electronic states. rev-vdW-DF2's also tested for a magnet, and the other methods have spin only where it found one. Wavenumbers are with the slab held still, so by the reduced mass the stretch of a bond to one of its atoms is too low, by up to about half where that atom is much the lighter. Reactants and products are each at their lowest found, and apart, from runs that aren't among those timed here. Atoms count as bonded within 1.22 times the sum of their covalent radii plus 0.1 Å, and hollows of different stacking aren't told apart.", "search": "The learned potential PET-MAD began 18 scans and 40 guesses with the bonds half made, and refined the lowest, which it also tried at 24 other places. Another learned potential climbed from 32 copies of the lowest tops. DFT tried 3 of the lowest paths, and a lower one may exist. Moves between sites and conformers are taken to be faster than the step. One calculator jumped between all these structures, which is the likely cause of any warning on its trajectory's energy.", "known_errors": ["Against 15 barriers of small molecules on Ru, Rh, Ir and NiAl, derived from measurements (three are those of functionals that match molecular beams, one of them RPBE), the mean absolute error was 0.41 eV (46% of the mean size) in rev-vdW-DF2, 0.50 (55%) in r²SCAN+rVV10, 0.35 (39%) in optB88-vdW and 0.16 (18%) in RPBE. On average rev-vdW-DF2 put the 7 from the gas 0.56 eV (77%) too low, the 5 splittings on the surface 0.29 eV (31%) too low and the 3 recombinations 0.28 eV (22%) too high. In rev-vdW-DF2, 29 differences between them of over 0.2 eV (0.87 on average) were 58% off, and 86% had the right sign. So rev-vdW-DF2 missed our pass mark (0.2 eV and 25%, with differences under 50% off and 85% right in sign). RPBE met it. Trends between faces are barely tested. No measured case had a halogen, a precursor or a large ligand, or was on Mo or a silicide.", "In all 26 whole reactions that were checked against tabulated enthalpies (of metal halides, carbonyls and RuO₄), all four methods put the way from the gaseous precursor to the film too far uphill, by a mean 1.6 to 1.9 eV a molecule (47% to 57% of the mean size). Their spread doesn't show this error, and how it's shared among the steps is unknown.", "A random 162 steps were searched again on PET-MAD alone, about three times as hard and from another seed. In rev-vdW-DF2 its top was over 0.1 eV lower (about 14% of a typical barrier) in 24, and that much higher in 11. Only 10 of the lower ones were converged saddles that lead to the products, and those were at most 0.5 eV lower.", "As a test of the program alone, VASP made r²SCAN+rVV10 single points on the same structures for 1099 steps of smaller fragments without spin. Its barriers differed from our DFT code's by a mean 0.004 eV (0.6% of their mean size), and by at most 0.03."], "outcome": "The top is a saddle that was converged on DFT's forces, with a negative curvature along its mode. DFT relaxations from its two sides gave the structures before and after it. Those could stop at 0.05 eV/Å, so either may be a shelf and no true minimum.", "top_above_the_reactants_eV": {"rev-vdW-DF2": 0.11, "r²SCAN+rVV10": 0.12, "optB88-vdW": 0.14, "RPBE": 0.17, "range": "0.06 eV, 44% of their mean size (0.03 eV without RPBE)"}, "reaction_energy_eV": {"rev-vdW-DF2": -0.18, "r²SCAN+rVV10": -0.18, "optB88-vdW": -0.12, "RPBE": -0.07, "range": "0.11 eV, 80% of their mean size (0.06 eV without RPBE)", "signs": "agree"}, "rates": {"about": "By transition-state theory, at kT/h over the highest in free energy of the top and the two sides, with no tunnelling, diffusion or count of equivalent paths. Where two fragments meet, a constant is per site, and is to be multiplied by both coverages. The adsorbate's atoms vibrate harmonically on a rigid slab, with imaginary modes and those under 50 cm⁻¹ raised to that, which understates the entropy of what is loosely bound.", "°C": [200, 300, 400], "forward": {"rev-vdW-DF2_zero_point_change_to_the_top_eV": -0.01, "rev-vdW-DF2_prefactor_over_the_top_at_300_°C_per_s": "2.1e+12", "log10_rate_constant_per_s": {"rev-vdW-DF2": [11.2, 11.4, 11.6], "r²SCAN+rVV10": [11.1, 11.3, 11.5], "optB88-vdW": [11.0, 11.2, 11.4], "RPBE": [10.6, 10.9, 11.1], "range": [0.6, 0.5, 0.5], "range_without_RPBE": [0.2, 0.2, 0.2]}}, "backward": {"rev-vdW-DF2_zero_point_change_to_the_top_eV": -0.01, "rev-vdW-DF2_prefactor_over_the_top_at_300_°C_per_s": "3.6e+12", "log10_rate_constant_per_s": {"rev-vdW-DF2": [9.6, 10.1, 10.5], "r²SCAN+rVV10": [9.4, 9.9, 10.3], "optB88-vdW": [9.9, 10.4, 10.7], "RPBE": [10.1, 10.6, 10.9], "range": [0.7, 0.7, 0.6], "range_without_RPBE": [0.5, 0.5, 0.4]}}}, "in_rev-vdW-DF2": {"apart": {"AlCl2*": "Al to 2 Al and 2 Ru; Cl to 1 Ru", "AlCl*": "Al to 2 Al and 2 Ru", "Cl*": "Cl to 1 Al and 2 Ru"}, "along_the_path": {"before": {"eV_against_the_top_on_the_structures_mesh": -0.12, "parting_Al1–Cl3_Å": 2.24, "bonded": "Al to 2 Al and 2 Ru; Cl to 1 Ru"}, "top": {"eV_against_the_top_on_the_structures_mesh": 0.0, "parting_Al1–Cl3_Å": 2.61, "bonded": "Al to 2 Al and 2 Ru; Cl to 1 Al and 1 Ru"}, "after": {"eV_against_the_top_on_the_structures_mesh": -0.31, "parting_Al1–Cl3_Å": 3.38, "bonded": "Al to 2 Al and 2 Ru; Cl to 1 Al and 2 Ru"}}, "at_the_top": {"bonds_to_the_slab_Å": {"Al1–Ru(s)": [2.44, 2.5], "Al1–Al(s)": [2.85, 2.94], "Cl3–Ru(s)": [2.53], "Cl3–Al(s)": [2.56]}, "own_bonds_Å": {"Al1–Cl2": 2.11, "Al1–Cl3": 2.61}, "bader_charge_e": 0.32, "bader_charges_e": {"Al1": 1.8, "Cl2": -0.8, "Cl3": -0.69}, "work_function_eV": {"clean": 4.91, "with_it": 5.41}, "d_band_centre_of_the_bonded_atoms_when_clean_eV": -0.83, "largest_move_of_a_slab_atom_Å": 0.16, "wavenumbers_cm-1": "66i 38 52 92 142 176 193 240 548", "structure_Å": "Al1 0.00 0.00 1.95; Cl2 -0.16 0.48 3.99; Cl3 -0.39 -2.57 2.23; Al(s) -1.70 1.13 -0.04; Al(s) 1.73 -1.29 -0.06; Ru(s) 0.93 1.17 0.01; Ru(s) -0.97 -1.35 0.08; Al(s) 0.06 -3.78 0.03"}}, "run_times": ["a search for a fragment's poses with the learned potential PET-MAD (67 atoms): 322 s on 16 vCPUs (AMD EPYC).", "a search for a step's saddles with the learned potential PET-MAD (67 atoms): 332 s on 16 vCPUs (AMD EPYC).", "rev-vdW-DF2 search for a saddle and its ends in our DFT code, with the learned potential PET-MAD choosing the steps (67 atoms): 878 s on 16 vCPUs (Intel Xeon).", "rev-vdW-DF2 relaxation of a slab in our DFT code (64 atoms): 22 s on 16 vCPUs (AMD EPYC).", "rev-vdW-DF2 single point on a slab in our DFT code, with a search for lower electronic states, 3 runs (64 to 67 atoms): 40 to 566 s each on 16 vCPUs (Intel Xeon).", "r²SCAN+rVV10 single point on a slab in our DFT code, with a search for lower electronic states, 2 runs (64 to 67 atoms): 60 to 76 s each on 16 vCPUs (AMD EPYC).", "optB88-vdW single point on a slab in our DFT code, with a search for lower electronic states, 2 runs (64 to 67 atoms): 29 to 61 s each on 16 vCPUs (AMD EPYC, Intel Xeon).", "RPBE single point on a slab in our DFT code, with a search for lower electronic states, 2 runs (64 to 67 atoms): 22 to 24 s each on 16 vCPUs (AMD EPYC, Intel Xeon).", "searches for saddles and their ends with a learned potential, and not DFT (67 atoms): 20 s on one shared H100.", "rev-vdW-DF2 force constants of an adsorbate by finite differences in our DFT code (67 atoms): 125 s on 16 vCPUs (AMD EPYC)."]}